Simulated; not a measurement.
{"series": "the O vacancy in a stack of Al₂SiO₅ on GaN(0001), by its depth at interface 2, the N face, (000-1), of GaN under Al₂SiO₅", "what_changes": "its depth, and with it the local bonds and strain, and the potential of any built-in field, which in a glass is an accident of this small cell", "about": "These values are gathered from the members' own records, and the series may have further members that aren't given here. A pair of members is compared in the methods that have both. The methods disagree on it if two put it in opposite orders, each by more than any stated margin, and it's otherwise too close to tell if one is within that margin. Signs are counted likewise. A percentage is null where the mean size is within the margin. Agreement between methods doesn't show that they're right.", "quantities": [{"quantity": "the level +2/+1, in eV over the valence edge of GaN", "methods_and_checks": ["Plane-wave PAW DFT, with waves that fade out about a cutoff of 510 eV and end at 561, the one k-point (¼, ¼, ¼) and 0.01 eV of Gaussian smearing. The meta-GGA r²SCAN and the screened hybrid HSE06 each relaxed all the atoms, at a fixed lattice. Each cell is a periodic stack of 200 to 350 atoms or so, and a charge's images are corrected for in a model of layered dielectrics. Each charge has the lowest form that a search found near that site with the charge kept at the defect. Where a level lies outside the stack's gap, one of its charges is only metastable, and may lie several eV over a form that gives its carrier to the bands. A layer's band edges are calculated apart, in the same functional on a k-mesh, and lined up by the potential at its inner atoms. They are the bulk material's, and lack a thin layer's confinement, though a monolayer's are those of the lone sheet. A crystal's have r²SCAN's shift from spin–orbit coupling, which nothing else has, and a glass's lie in the tails of its bands. Against 10 measured levels of dangling bonds at Si and SiC under SiO₂, HSE06 was 0.58 eV off on average (28% of the gap). That failed our check, as it did no better between like cases than predicting no change. On Si its +1/0 levels were on average 0.31 eV too low (28%), and its 0/−1 levels 0.13 eV too high (12%). On SiC those of a C adatom over a second-layer C, which may not be the measured centre, were 2.01 eV too high (62%). On the hollow site, which was tried afterwards, its +1/0 level was 0.43 eV too low (13%), and its 0/−1 level 0.92 eV too high (28%). Against 46 measured levels of main-group defects in bulk crystals, placed in the middle of such stacks' channels, HSE06 gave a value for 43, and was 0.13 eV off on average (7% of the gap). That missed our marks, but beat predicting no change between like cases. Against 24 measured levels of transition metals placed likewise, HSE06 was 0.18 eV off on average (13% of the gap). That passed our check. Against 9 measured levels in insulators, which are less surely assigned, HSE06 gave a value for 7, and was 0.54 eV off on average (8% of the insulator's calculated gap), mostly too low. That missed our marks, but beat predicting no change between like cases. Against 36 measured valence offsets at insulators, HSE06 was 0.73 eV off on average (36% of their size), mostly too low. That missed our marks, but beat predicting no change between like cases. HSE06's isotropic hyperfine couplings were a median of 22% from 9 measured ones. That missed our marks, but beat predicting no change between like cases. No vacancy was annealed. An ionic glass can close up around an ionised one, so charge +2 may reach lower forms, which would raise its levels. In two bulk cells of amorphous IGZO, anneals gained 0.5 to 0.9 eV, though much of that may have been the glass's own ageing."], "members": [{"member": "4.8 Å into the amorphous Al₂SiO₅ from interface 2, the N face, (000-1), of GaN under Al₂SiO₅ (at O216, which was bonded to three Al)", "note": "In HSE06 these two charges are never the lowest together. In HSE06's charge +2 the stack has rebonded well beyond the defect, and an atom over 5 Å away has moved by over 1 Å. Its energy and levels include that rearrangement. In a cell of twice the area, charge 0 relaxed to other bonds, which is part of its change there. In HSE06's charge +2 the atoms that have moved or rebonded reach nearly or right across the cell, so that form may need its own periodic images. A cell of twice the area gave no check of it.", "HSE06": 5.13, "HISS": 5.41, "TASK": 5.09, "r²SCAN": 4.46}, {"member": "3.7 Å into the amorphous Al₂SiO₅ from interface 2, the N face, (000-1), of GaN under Al₂SiO₅ (at O200, which was bonded to one Al and one Si)", "note": "In HSE06 these two charges are never the lowest together. In HSE06 these atoms have left their sites in the clean stack, by up to 2.0 Å: in charge +2 and 0, Al253. The energies and levels of such a charge include that rearrangement. A cell of twice the area moves HSE06's energy of charge +2 by -0.24 eV, so the values aren't converged to better than that. In HSE06's charge 0 the atoms that have moved or rebonded reach nearly or right across the cell, so that form may need its own periodic images. A cell of twice the area gave no check of it. ", "HSE06": 3.64, "HISS": 3.95, "TASK": 3.43, "r²SCAN": 2.99}, {"member": "3.3 Å into the amorphous Al₂SiO₅ from interface 2, the N face, (000-1), of GaN under Al₂SiO₅ (at O236, which was bonded to one Al and one Si)", "note": "In HSE06 these two charges are never the lowest together. In r²SCAN charge +2 lies 1.17 eV lower, by its relaxation alone, once the defect has moved to a site nearby, which isn't counted here. In r²SCAN charge +1 lies 0.16 eV lower, by its relaxation alone, once the defect has moved to a site nearby, which isn't counted here. In HSE06's charge +2 the stack has rebonded well beyond the defect, and an atom over 5 Å away has moved by over 1 Å. Its energy and levels include that rearrangement.", "HSE06": 3.5, "HISS": 3.87, "TASK": 2.92, "r²SCAN": 2.79}, {"member": "2.5 Å into the amorphous Al₂SiO₅ from interface 2, the N face, (000-1), of GaN under Al₂SiO₅ (at O180, which was bonded to one Al and one Si)", "note": "In HSE06 these two charges are never the lowest together. In r²SCAN charge +2 lies 0.72 eV lower, by its relaxation alone, once the defect has moved to a site nearby, which isn't counted here. A cell of twice the area moves HSE06's energy of charge 0 by -0.18 eV, so the values aren't converged to better than that. In a cell of twice the area, charge +2 and +1 relaxed to other bonds, which is part of its change there.", "HSE06": 2.39, "HISS": 2.82, "TASK": 2.05, "r²SCAN": 1.71}, {"member": "1.5 Å into the amorphous Al₂SiO₅ from interface 2, the N face, (000-1), of GaN under Al₂SiO₅ (at O186, which was bonded to two Al and one Si)", "note": "In HSE06 these two charges are never the lowest together. In HSE06's charge +2 every held start rebonded, so that the defect left the site at which it was made, or spread into the glass. A level to a charge that stayed includes that rearrangement, which needn't be undone when the carrier returns. In HSE06's charge +2 the defect's rebonding has left Si275 short of a bond, about 4 Å away and 1.2 Å into the amorphous Al₂SiO₅ from interface 2, the N face, (000-1), of GaN under Al₂SiO₅. A carrier on such an atom counts as staying at the defect, but the place given and the model of the images don't follow it there. ", "HSE06": 4.49, "HISS": 5.01, "TASK": 3.99, "r²SCAN": 3.81}, {"member": "1.1 Å into the amorphous Al₂SiO₅ from interface 2, the N face, (000-1), of GaN under Al₂SiO₅ (at O273, which was bonded to two Al and one Si)", "note": "In HSE06 these two charges are never the lowest together.", "HSE06": 3.07, "HISS": 3.5, "TASK": 2.81, "r²SCAN": 2.43}], "agreement": {"margin": 0.05, "HISS against HSE06": {"on_each_member's_sign": {"agree": 6, "disagree": 0}, "on_each_pair's_order": {"agree": 15, "disagree": 0}, "mean_difference": 0.39, "mean_absolute_difference_as_percent_of_the_mean_size": 10.5, "mean_absolute_difference_in_changes_between_members_as_percent_of_their_mean_size": 9.0}, "TASK against HSE06": {"on_each_member's_sign": {"agree": 6, "disagree": 0}, "on_each_pair's_order": {"agree": 15, "disagree": 0}, "mean_difference": -0.322, "mean_absolute_difference_as_percent_of_the_mean_size": 8.7, "mean_absolute_difference_in_changes_between_members_as_percent_of_their_mean_size": 20.2}, "r²SCAN against HSE06": {"on_each_member's_sign": {"agree": 6, "disagree": 0}, "on_each_pair's_order": {"agree": 15, "disagree": 0}, "mean_difference": -0.672, "mean_absolute_difference_as_percent_of_the_mean_size": 18.1, "mean_absolute_difference_in_changes_between_members_as_percent_of_their_mean_size": 2.5}}}, {"quantity": "the level +2/0, in eV over the valence edge of GaN", "methods_and_checks": ["Plane-wave PAW DFT, with waves that fade out about a cutoff of 510 eV and end at 561, the one k-point (¼, ¼, ¼) and 0.01 eV of Gaussian smearing. The meta-GGA r²SCAN and the screened hybrid HSE06 each relaxed all the atoms, at a fixed lattice. Each cell is a periodic stack of 200 to 350 atoms or so, and a charge's images are corrected for in a model of layered dielectrics. Each charge has the lowest form that a search found near that site with the charge kept at the defect. Where a level lies outside the stack's gap, one of its charges is only metastable, and may lie several eV over a form that gives its carrier to the bands. A layer's band edges are calculated apart, in the same functional on a k-mesh, and lined up by the potential at its inner atoms. They are the bulk material's, and lack a thin layer's confinement, though a monolayer's are those of the lone sheet. A crystal's have r²SCAN's shift from spin–orbit coupling, which nothing else has, and a glass's lie in the tails of its bands. Against 10 measured levels of dangling bonds at Si and SiC under SiO₂, HSE06 was 0.58 eV off on average (28% of the gap). That failed our check, as it did no better between like cases than predicting no change. On Si its +1/0 levels were on average 0.31 eV too low (28%), and its 0/−1 levels 0.13 eV too high (12%). On SiC those of a C adatom over a second-layer C, which may not be the measured centre, were 2.01 eV too high (62%). On the hollow site, which was tried afterwards, its +1/0 level was 0.43 eV too low (13%), and its 0/−1 level 0.92 eV too high (28%). Against 46 measured levels of main-group defects in bulk crystals, placed in the middle of such stacks' channels, HSE06 gave a value for 43, and was 0.13 eV off on average (7% of the gap). That missed our marks, but beat predicting no change between like cases. Against 24 measured levels of transition metals placed likewise, HSE06 was 0.18 eV off on average (13% of the gap). That passed our check. Against 9 measured levels in insulators, which are less surely assigned, HSE06 gave a value for 7, and was 0.54 eV off on average (8% of the insulator's calculated gap), mostly too low. That missed our marks, but beat predicting no change between like cases. Against 36 measured valence offsets at insulators, HSE06 was 0.73 eV off on average (36% of their size), mostly too low. That missed our marks, but beat predicting no change between like cases. HSE06's isotropic hyperfine couplings were a median of 22% from 9 measured ones. That missed our marks, but beat predicting no change between like cases. No vacancy was annealed. An ionic glass can close up around an ionised one, so charge +2 may reach lower forms, which would raise its levels. In two bulk cells of amorphous IGZO, anneals gained 0.5 to 0.9 eV, though much of that may have been the glass's own ageing."], "members": [{"member": "4.8 Å into the amorphous Al₂SiO₅ from interface 2, the N face, (000-1), of GaN under Al₂SiO₅ (at O216, which was bonded to three Al)", "note": "In HSE06's charge +2 the stack has rebonded well beyond the defect, and an atom over 5 Å away has moved by over 1 Å. Its energy and levels include that rearrangement. In a cell of twice the area, charge 0 relaxed to other bonds, which is part of its change there. In HSE06's charge +2 the atoms that have moved or rebonded reach nearly or right across the cell, so that form may need its own periodic images. A cell of twice the area gave no check of it.", "HSE06": 4.06, "HISS": 4.45, "TASK": 3.88, "r²SCAN": 3.46}, {"member": "3.7 Å into the amorphous Al₂SiO₅ from interface 2, the N face, (000-1), of GaN under Al₂SiO₅ (at O200, which was bonded to one Al and one Si)", "note": "In HSE06 these atoms have left their sites in the clean stack, by up to 2.0 Å: in charge +2 and 0, Al253. The energies and levels of such a charge include that rearrangement. A cell of twice the area moves HSE06's energy of charge +2 by -0.24 eV, so the values aren't converged to better than that. In HSE06's charge 0 the atoms that have moved or rebonded reach nearly or right across the cell, so that form may need its own periodic images. A cell of twice the area gave no check of it. ", "HSE06": 3.19, "HISS": 3.63, "TASK": 2.91, "r²SCAN": 2.63}, {"member": "3.3 Å into the amorphous Al₂SiO₅ from interface 2, the N face, (000-1), of GaN under Al₂SiO₅ (at O236, which was bonded to one Al and one Si)", "note": "In r²SCAN charge +2 lies 1.17 eV lower, by its relaxation alone, once the defect has moved to a site nearby, which isn't counted here. In r²SCAN charge +1 lies 0.16 eV lower, by its relaxation alone, once the defect has moved to a site nearby, which isn't counted here. In HSE06's charge +2 the stack has rebonded well beyond the defect, and an atom over 5 Å away has moved by over 1 Å. Its energy and levels include that rearrangement.", "HSE06": 2.69, "HISS": 3.11, "TASK": 2.21, "r²SCAN": 2.06}, {"member": "2.5 Å into the amorphous Al₂SiO₅ from interface 2, the N face, (000-1), of GaN under Al₂SiO₅ (at O180, which was bonded to one Al and one Si)", "note": "In r²SCAN charge +2 lies 0.72 eV lower, by its relaxation alone, once the defect has moved to a site nearby, which isn't counted here. A cell of twice the area moves HSE06's energy of charge 0 by -0.18 eV, so the values aren't converged to better than that. In a cell of twice the area, charge +2 and +1 relaxed to other bonds, which is part of its change there.", "HSE06": 2.22, "HISS": 2.61, "TASK": 1.92, "r²SCAN": 1.63}, {"member": "1.5 Å into the amorphous Al₂SiO₅ from interface 2, the N face, (000-1), of GaN under Al₂SiO₅ (at O186, which was bonded to two Al and one Si)", "note": "In HSE06's charge +2 every held start rebonded, so that the defect left the site at which it was made, or spread into the glass. A level to a charge that stayed includes that rearrangement, which needn't be undone when the carrier returns. In HSE06's charge +2 the defect's rebonding has left Si275 short of a bond, about 4 Å away and 1.2 Å into the amorphous Al₂SiO₅ from interface 2, the N face, (000-1), of GaN under Al₂SiO₅. A carrier on such an atom counts as staying at the defect, but the place given and the model of the images don't follow it there. ", "HSE06": 3.28, "HISS": 3.79, "TASK": 2.88, "r²SCAN": 2.7}, {"member": "1.1 Å into the amorphous Al₂SiO₅ from interface 2, the N face, (000-1), of GaN under Al₂SiO₅ (at O273, which was bonded to two Al and one Si)", "HSE06": 2.45, "HISS": 2.85, "TASK": 2.05, "r²SCAN": 1.85}], "agreement": {"margin": 0.05, "HISS against HSE06": {"on_each_member's_sign": {"agree": 6, "disagree": 0}, "on_each_pair's_order": {"agree": 15, "disagree": 0}, "mean_difference": 0.425, "mean_absolute_difference_as_percent_of_the_mean_size": 14.3, "mean_absolute_difference_in_changes_between_members_as_percent_of_their_mean_size": 6.3}, "TASK against HSE06": {"on_each_member's_sign": {"agree": 6, "disagree": 0}, "on_each_pair's_order": {"agree": 14, "disagree": 0, "too_close_to_tell": 1}, "mean_difference": -0.34, "mean_absolute_difference_as_percent_of_the_mean_size": 11.4, "mean_absolute_difference_in_changes_between_members_as_percent_of_their_mean_size": 16.1}, "r²SCAN against HSE06": {"on_each_member's_sign": {"agree": 6, "disagree": 0}, "on_each_pair's_order": {"agree": 15, "disagree": 0}, "mean_difference": -0.593, "mean_absolute_difference_as_percent_of_the_mean_size": 19.9, "mean_absolute_difference_in_changes_between_members_as_percent_of_their_mean_size": 3.4}}}, {"quantity": "the level +1/0, in eV over the valence edge of GaN", "methods_and_checks": ["Plane-wave PAW DFT, with waves that fade out about a cutoff of 510 eV and end at 561, the one k-point (¼, ¼, ¼) and 0.01 eV of Gaussian smearing. The meta-GGA r²SCAN and the screened hybrid HSE06 each relaxed all the atoms, at a fixed lattice. Each cell is a periodic stack of 200 to 350 atoms or so, and a charge's images are corrected for in a model of layered dielectrics. Each charge has the lowest form that a search found near that site with the charge kept at the defect. Where a level lies outside the stack's gap, one of its charges is only metastable, and may lie several eV over a form that gives its carrier to the bands. A layer's band edges are calculated apart, in the same functional on a k-mesh, and lined up by the potential at its inner atoms. They are the bulk material's, and lack a thin layer's confinement, though a monolayer's are those of the lone sheet. A crystal's have r²SCAN's shift from spin–orbit coupling, which nothing else has, and a glass's lie in the tails of its bands. Against 10 measured levels of dangling bonds at Si and SiC under SiO₂, HSE06 was 0.58 eV off on average (28% of the gap). That failed our check, as it did no better between like cases than predicting no change. On Si its +1/0 levels were on average 0.31 eV too low (28%), and its 0/−1 levels 0.13 eV too high (12%). On SiC those of a C adatom over a second-layer C, which may not be the measured centre, were 2.01 eV too high (62%). On the hollow site, which was tried afterwards, its +1/0 level was 0.43 eV too low (13%), and its 0/−1 level 0.92 eV too high (28%). Against 46 measured levels of main-group defects in bulk crystals, placed in the middle of such stacks' channels, HSE06 gave a value for 43, and was 0.13 eV off on average (7% of the gap). That missed our marks, but beat predicting no change between like cases. Against 24 measured levels of transition metals placed likewise, HSE06 was 0.18 eV off on average (13% of the gap). That passed our check. Against 9 measured levels in insulators, which are less surely assigned, HSE06 gave a value for 7, and was 0.54 eV off on average (8% of the insulator's calculated gap), mostly too low. That missed our marks, but beat predicting no change between like cases. Against 36 measured valence offsets at insulators, HSE06 was 0.73 eV off on average (36% of their size), mostly too low. That missed our marks, but beat predicting no change between like cases. HSE06's isotropic hyperfine couplings were a median of 22% from 9 measured ones. That missed our marks, but beat predicting no change between like cases. No vacancy was annealed. An ionic glass can close up around an ionised one, so charge +2 may reach lower forms, which would raise its levels. In two bulk cells of amorphous IGZO, anneals gained 0.5 to 0.9 eV, though much of that may have been the glass's own ageing."], "members": [{"member": "4.8 Å into the amorphous Al₂SiO₅ from interface 2, the N face, (000-1), of GaN under Al₂SiO₅ (at O216, which was bonded to three Al)", "note": "In HSE06 these two charges are never the lowest together. In HSE06's charge +2 the stack has rebonded well beyond the defect, and an atom over 5 Å away has moved by over 1 Å. Its energy and levels include that rearrangement. In a cell of twice the area, charge 0 relaxed to other bonds, which is part of its change there. In HSE06's charge +2 the atoms that have moved or rebonded reach nearly or right across the cell, so that form may need its own periodic images. A cell of twice the area gave no check of it.", "HSE06": 2.98, "HISS": 3.49, "TASK": 2.67, "r²SCAN": 2.46}, {"member": "3.7 Å into the amorphous Al₂SiO₅ from interface 2, the N face, (000-1), of GaN under Al₂SiO₅ (at O200, which was bonded to one Al and one Si)", "note": "In HSE06 these two charges are never the lowest together. In HSE06 these atoms have left their sites in the clean stack, by up to 2.0 Å: in charge +2 and 0, Al253. The energies and levels of such a charge include that rearrangement. A cell of twice the area moves HSE06's energy of charge +2 by -0.24 eV, so the values aren't converged to better than that. In HSE06's charge 0 the atoms that have moved or rebonded reach nearly or right across the cell, so that form may need its own periodic images. A cell of twice the area gave no check of it. ", "HSE06": 2.73, "HISS": 3.31, "TASK": 2.38, "r²SCAN": 2.26}, {"member": "3.3 Å into the amorphous Al₂SiO₅ from interface 2, the N face, (000-1), of GaN under Al₂SiO₅ (at O236, which was bonded to one Al and one Si)", "note": "In HSE06 these two charges are never the lowest together. In r²SCAN charge +2 lies 1.17 eV lower, by its relaxation alone, once the defect has moved to a site nearby, which isn't counted here. In r²SCAN charge +1 lies 0.16 eV lower, by its relaxation alone, once the defect has moved to a site nearby, which isn't counted here. In HSE06's charge +2 the stack has rebonded well beyond the defect, and an atom over 5 Å away has moved by over 1 Å. Its energy and levels include that rearrangement.", "HSE06": 1.89, "HISS": 2.35, "TASK": 1.5, "r²SCAN": 1.34}, {"member": "2.5 Å into the amorphous Al₂SiO₅ from interface 2, the N face, (000-1), of GaN under Al₂SiO₅ (at O180, which was bonded to one Al and one Si)", "note": "In HSE06 these two charges are never the lowest together. In r²SCAN charge +2 lies 0.72 eV lower, by its relaxation alone, once the defect has moved to a site nearby, which isn't counted here. A cell of twice the area moves HSE06's energy of charge 0 by -0.18 eV, so the values aren't converged to better than that. In a cell of twice the area, charge +2 and +1 relaxed to other bonds, which is part of its change there.", "HSE06": 2.05, "HISS": 2.41, "TASK": 1.79, "r²SCAN": 1.55}, {"member": "1.5 Å into the amorphous Al₂SiO₅ from interface 2, the N face, (000-1), of GaN under Al₂SiO₅ (at O186, which was bonded to two Al and one Si)", "note": "In HSE06 these two charges are never the lowest together. In HSE06's charge +2 every held start rebonded, so that the defect left the site at which it was made, or spread into the glass. A level to a charge that stayed includes that rearrangement, which needn't be undone when the carrier returns. In HSE06's charge +2 the defect's rebonding has left Si275 short of a bond, about 4 Å away and 1.2 Å into the amorphous Al₂SiO₅ from interface 2, the N face, (000-1), of GaN under Al₂SiO₅. A carrier on such an atom counts as staying at the defect, but the place given and the model of the images don't follow it there. ", "HSE06": 2.07, "HISS": 2.57, "TASK": 1.77, "r²SCAN": 1.6}, {"member": "1.1 Å into the amorphous Al₂SiO₅ from interface 2, the N face, (000-1), of GaN under Al₂SiO₅ (at O273, which was bonded to two Al and one Si)", "note": "In HSE06 these two charges are never the lowest together.", "HSE06": 1.83, "HISS": 2.19, "TASK": 1.3, "r²SCAN": 1.28}], "agreement": {"margin": 0.05, "HISS against HSE06": {"on_each_member's_sign": {"agree": 6, "disagree": 0}, "on_each_pair's_order": {"agree": 14, "disagree": 0, "too_close_to_tell": 1}, "mean_difference": 0.462, "mean_absolute_difference_as_percent_of_the_mean_size": 20.4, "mean_absolute_difference_in_changes_between_members_as_percent_of_their_mean_size": 19.2}, "TASK against HSE06": {"on_each_member's_sign": {"agree": 6, "disagree": 0}, "on_each_pair's_order": {"agree": 14, "disagree": 0, "too_close_to_tell": 1}, "mean_difference": -0.357, "mean_absolute_difference_as_percent_of_the_mean_size": 15.8, "mean_absolute_difference_in_changes_between_members_as_percent_of_their_mean_size": 20.0}, "r²SCAN against HSE06": {"on_each_member's_sign": {"agree": 6, "disagree": 0}, "on_each_pair's_order": {"agree": 14, "disagree": 0, "too_close_to_tell": 1}, "mean_difference": -0.51, "mean_absolute_difference_as_percent_of_the_mean_size": 22.6, "mean_absolute_difference_in_changes_between_members_as_percent_of_their_mean_size": 8.0}}}, {"quantity": "the formation energy of charge +2, in eV, with atoms exchanged with their elements and the Fermi level at the valence edge of GaN"}, {"quantity": "the formation energy of charge +1, in eV, with atoms exchanged with their elements and the Fermi level at the valence edge of GaN"}, {"quantity": "the formation energy of charge 0, in eV, with atoms exchanged with their elements"}]}